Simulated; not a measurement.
{"formula": "K2ZrBr4Cl2", "space_group": "C2/m", "property": "Bader charges", "method": {"name": "r²SCAN+rVV10, with Bader's analysis of the density", "program": "our DFT code", "known_error": "In our tests on over 100 crystals, our DFT code's and VASP's mean charges of an element differed by 0.01 e in the median, and by about 0.3 e at most, in perchlorates, where our DFT code's match a calculation with all the electrons."}, "notes": ["A Bader charge is not an oxidation state: in a salt it's usually smaller, and in an alloy it also counts how the atoms share the space.", "Our own script averages the atoms' charges, and gives any maximum of the density on a bond between two like atoms of a non-metal or metalloid to those atoms.", "The remaining notes are on the crystal's structure and ground state.", "The gap of a halide in r²SCAN+rVV10 is typically 25 to 35% too narrow, by our tests."], "values": {"mean_charges_e": {"K": 0.88, "Zr": 2.34, "Br": -0.67, "Cl": -0.71}, "mean_basin_volumes_Å3": {"K": 22.6, "Zr": 12.1, "Br": 37.9, "Cl": 32.1}}, "structure": {"cell": {"a": 12.414, "b": 7.397, "c": 7.513, "beta": 127.67}, "sites": [["K", "4i", 0.2479, 0, 0.765], ["Zr", "2a", 0, 0, 0], ["Br", "8j", 0.0372, 0.2502, 0.2822], ["Cl", "4i", 0.2447, 0, 0.1802]], "relaxed_in": "r²SCAN+rVV10", "starting_structure": "a calculated one from the Alexandria database"}, "ground_state": {"method": "r²SCAN+rVV10", "program": "our DFT code", "energy_above_hull_meV_per_atom": 7, "magnetic_order": "none"}, "run_times": {"this_property": ["Our DFT code, r²SCAN+rVV10 single point with Bader charges (9 atoms, 144 k-points): 36 s on 4 vCPUs (Intel Xeon)."]}}